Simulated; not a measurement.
{"formula": "La2MgAg", "space_group": "P4/mmm", "property": "relaxed structure and formation energy", "method": {"name": "r²SCAN", "program": "dft", "known_error": "On alloys and other crystals with few anions or none in our tests, it missed measured formation enthalpies by 0.05 eV per atom and volumes by 1.5% on average. Its competing phases and elements may have used any of our builds. Put on one zero, their energies agreed within 0.13 meV per atom in nine of ten, but about one magnetic run in fifty ended in another state."}, "notes": ["A learned potential took the relaxation's first steps, and DFT finished it. No distortion of lower symmetry was looked for, except any that an order of spins or orbitals brings, so the crystal may be unstable against one.", "The hull is built from a list of measured and predicted phases of these elements, in the same method. Most of those were relaxed by a learned potential and then loosely by DFT, which in a few left the potential's cell as it was.", "In our tests the cohesive energies of 22 transition metals missed by 0.4 eV per atom on average, and a compound carries its elements' errors in proportion.", "The states at the Fermi level are averaged over about 0.1 eV.", "The formation energy is relative to double hcp La, hcp Mg and fcc Ag."], "caution": "Some of these results are doubtful; see the notes after them.", "values": {"formation_energy_eV_per_atom": -0.185, "energy_above_hull_meV_per_atom": 19, "cohesive_energy_eV_per_atom": 3.3, "band_gap_eV": 0.0, "states_at_fermi_level_per_eV_per_atom": 0.88, "unenhanced_sommerfeld_coefficient_mJ_per_K2_per_mol_of_atoms": 2.08, "density_g_per_cm3": 5.77, "volume_Å3_per_atom": 29.49, "magnetic_order": "none", "dimensions_of_bonding": 3, "is_polar": false, "nearest_neighbours_Å": {"La–Ag": 3.31, "La–Mg": 3.43}, "neighbours": {"La": "4 Ag at 3.31 Å, 4 Mg at 3.43 Å and 5 La (1 at 3.64 and 4 at 3.92 Å)", "Mg": "8 La at 3.43 Å", "Ag": "8 La at 3.31 Å [cube]"}, "shortest_distances_of_other_pairs_Å": {"Mg–Ag": 3.84, "Mg–Mg": 3.92, "Ag–Ag": 3.92}, "lowest_mixture_of_other_formulas": [{"formula": "LaMgAg", "space_group": "P-62m", "share_of_atoms": 0.6, "formation_energy_eV_per_atom": -0.268, "structure_is_from": "the Materials Project"}, {"formula": "La4Mg", "space_group": "I4/mmm", "share_of_atoms": 0.25, "formation_energy_eV_per_atom": -0.065, "structure_is_from": "the Materials Project"}, {"formula": "La2Ag", "space_group": "Pnma", "share_of_atoms": 0.15, "formation_energy_eV_per_atom": -0.181, "structure_is_by_analogy": true}], "energy_above_that_mixture_meV_per_atom": 19}, "structure": {"cell": {"a": 3.919, "c": 7.679}, "sites": [["La", "2g", 0, 0, 0.2631], ["Mg", "1c", 0.5, 0.5, 0], ["Ag", "1d", 0.5, 0.5, 0.5]], "relaxed_in": "r²SCAN", "before_relaxation": {"source": "a calculated one from the Alexandria database", "space_group": "P4/mmm", "cell": {"a": 3.93, "c": 7.62}, "sites": [["La", "2g", 0, 0, 0.2597], ["Mg", "1c", 0.5, 0.5, 0], ["Ag", "1d", 0.5, 0.5, 0.5]]}}, "notes_on_the_results": {"notes": ["Learned potentials relaxed some other structures of this formula and put them higher, and DFT didn't calculate them, so one may still be lower. The nearest is in space group Fm-3m, and is estimated to lie about 55 meV per atom higher.", "The relaxed crystal is itself among the listed phases, one from Alexandria.", "No lower state came from starting with parallel or opposed spins. The first, coarse run had moments, which died in the relaxation."]}, "run_times": {"relaxation_and_ground_state": ["The learned potential PET-MAD, first guess at the structure, which DFT may not use (4 atoms): 13 s on 4 vCPUs (AMD EPYC).", "r²SCAN single point, 12 runs: from 7 s (4 atoms, 294 k-points, light settings) to 42 s (8 atoms, 192 k-points, spin-polarised, light settings) on 4 vCPUs (AMD EPYC), summing to 3.4 min.", "r²SCAN relaxation, 2 runs (4 atoms, 300 k-points, spin-polarised, 6 steps): 44 to 53 s each on 4 vCPUs (AMD EPYC).", "r²SCAN relaxation (4 atoms, 1,728 k-points, 5 steps): 13 s on 16 vCPUs (AMD EPYC).", "r²SCAN single point with band energies (4 atoms, 384 k-points, bands at 175 k-points): 13 s on 4 vCPUs (AMD EPYC).", "Together these used 25 vCPU-minutes."]}}